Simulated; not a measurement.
{"formula": "RbLiHfF6", "space_group": "P-31c", "property": "spin–orbit splittings at the band edges", "method": {"name": "r²SCAN with spin–orbit coupling", "program": "dft", "known_error": "In our tests on 11 semiconductors with no atom heavier than tellurium, r²SCAN's split-off energies were typically 5% under the measured ones (in Carrier and Wei, arXiv:cond-mat/0403409), while its gaps are usually too narrow, and its spin splittings have had only one test against measurement (Sakano et al., arXiv:1205.3005)."}, "notes": ["The bands, and so the gap, were made self-consistent with spin–orbit coupling, with no atom moved.", "The crystal has an inversion, which with time reversal keeps every level twofold, so no band's spins are split.", "The remaining notes are on the crystal's structure and ground state.", "The gap of a halide in r²SCAN is typically 25 to 35% too narrow, by our tests."], "structure": {"cell": {"a": 5.392, "c": 12.181}, "sites": [["Rb", "2b", 0, 0, 0], ["Li", "2c", "1/3", "2/3", 0.25], ["Hf", "2d", "2/3", "1/3", 0.25], ["F", "12i", 0.0053, 0.3859, 0.6574]], "relaxed_in": "r²SCAN", "starting_structure": "a calculated one from the Alexandria database"}, "values": {"r²SCAN_gap_without_the_coupling_eV": 8.22, "r²SCAN_gap_with_the_coupling_eV": 8.21, "valence_top_at": "Γ", "conduction_bottom_at": "Γ", "valence_spin_splitting_meV": 0, "valence_spin_splitting_coefficient_α_eV_Å": 0, "conduction_spin_splitting_meV": 0, "conduction_spin_splitting_coefficient_α_eV_Å": 0}, "ground_state": {"method": "r²SCAN", "program": "dft", "energy_above_hull_meV_per_atom": 29, "magnetic_order": "none"}, "notes_on_the_results": {"notes": ["Without the coupling, neither edge is a threefold level that lies clear of the other bands, so no split-off energy is given."]}, "run_times": {"this_property": ["r²SCAN+SOC single point with band energies (18 atoms, 48 k-points, with a search for the band edges over many further k-points): 27 s on 16 vCPUs (Intel Xeon)."]}}